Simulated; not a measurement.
{"formula": "Nb3WSe8", "space_group": "Cm", "property": "band gap", "method": {"name": "HSE06, without phonons or spin–orbit coupling", "program": "dft", "known_error": "In our tests HSE06 and r²SCAN disagreed on which magnets are half-metals, as on Co₂MnSi and Co₂FeSi, and we have no test of one spin's gap against measurement."}, "notes": ["HSE06 exaggerates a metal's splitting of the spins, and can make a half-metal of one that really has no such gap, or no moments.", "The calculation keeps the crystal's symmetry, so it could miss a gap that needs orbitals or charges to order, or atoms to pair.", "Spin–orbit coupling, which is left out, can open a gap in a partly filled 4d or 5d shell.", "An atomic sphere holds only a third to three quarters of a 4d or 5d ion's spin.", "The remaining notes are on the crystal's structure and ground state.", "r²SCAN+rVV10 can give a metal moments that are too large, or that the real one lacks, and can choose the wrong order."], "caution": "The crystal's structure or ground state is in some doubt; see the notes after the results.", "structure": {"cell": {"a": 13.05, "b": 3.424, "c": 11.875, "beta": 98.8}, "sites": [["Nb", "2a", 0, 0, 0], ["Nb", "2a", 0.0009, 0, 0.4863], ["Nb", "2a", 0.5, 0, 0.7412], ["W", "2a", 0.5008, 0, 0.2374], ["Se", "2a", 0.1284, 0, 0.3406], ["Se", "2a", 0.129, 0, 0.8498], ["Se", "2a", 0.3694, 0, 0.0566], ["Se", "2a", 0.3716, 0, 0.5511], ["Se", "2a", 0.6301, 0, 0.5953], ["Se", "2a", 0.6313, 0, 0.0999], ["Se", "2a", 0.8713, 0, 0.8064], ["Se", "2a", 0.8738, 0, 0.298]], "relaxed_in": "r²SCAN+rVV10", "starting_structure": "a calculated one from the Materials Project"}, "values": {"band_gap_eV": 0.0, "gap_of_one_spin_eV": 0.69, "sizes_of_the_largest_moments_within_atomic_spheres_μB": {"Nb": 0.55, "W": 0.21}}, "ground_state": {"method": "r²SCAN+rVV10", "program": "dft", "energy_above_hull_meV_per_atom": 9, "band_gap_eV": 0.0, "band_gap_with_spin_orbit_eV": 0.0, "magnetic_order": "ferromagnetic", "kind_of_order_is_decided_in_this_method": false}, "notes_on_the_results": {"notes": ["The valence and conduction bands overlap, by at least 0.13 eV.", "It is a half-metal in HSE06: the minority spin has a gap of 0.69 eV, with the Fermi level about 0.5 eV above the gap's lower edge.", "In r²SCAN+rVV10 it is a half-metal too.", "The remaining notes are on the crystal's structure and ground state.", "The magnetic order is undecided, since the lowest states are too close to rank with confidence."]}, "run_times": {"this_property": ["HSE06 single point with band energies (12 atoms, 80 k-points, bands at 6 k-points, spin-polarised): 16 min on 16 vCPUs (AMD EPYC).", "PBEsol+U single point (12 atoms, 15 k-points, spin-polarised): 17 s on 4 vCPUs (Intel Xeon Platinum 8488C).", "HSE06 single point (12 atoms, 80 k-points, spin-polarised): 9.2 min on 16 vCPUs (AMD EPYC).", "Together these used 6.8 vCPU-hours."]}}